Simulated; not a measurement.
{"formula": "Ta12Sn3Bi", "space_group": "Pmmm", "property": "plasma frequency and Fermi velocity", "method": {"name": "r²SCAN", "program": "The DFT code and BoltzTraP2 26.3.1", "known_error": "In our tests on 28 metals, its plasma frequencies missed the measured ones by 13% in the median and were mostly too high, most of all in the magnets Fe and FeSn, at 1.7 and 2.6 times the measured."}, "notes": ["BoltzTraP2 interpolated the bands from 855 irreducible k-points. The sums over the Fermi surface are at 300 K, without spin–orbit coupling. The plasma frequency is Drude's, unscreened. All electrons are taken to have one mean free path λ, which isn't calculated. Correlations that make electrons heavier are left out.", "The remaining notes are on the crystal's structure and ground state.", "r²SCAN puts grey tin, the reference for Sn, about 0.1 eV per atom too far below white tin, the metal (against the real difference in Mehl et al., arXiv:2010.07168). So a metal's formation energy can be about 0.1 eV too high for each Sn atom, as our fit to measured intermetallics also finds, with a wide scatter. That changes its energy above the hull only where elemental Sn is a competing phase."], "structure": {"cell": {"a": 5.309, "b": 5.308, "c": 10.606}, "sites": [["Ta", "2m", 0, 0.2511, 0], ["Ta", "2n", 0, 0.2476, 0.5], ["Ta", "2s", 0.5, 0, 0.1248], ["Ta", "2s", 0.5, 0, 0.3735], ["Ta", "4x", 0.2489, 0.5, 0.2474], ["Sn", "1f", 0.5, 0.5, 0], ["Sn", "2q", 0, 0, 0.2496], ["Bi", "1h", 0.5, 0.5, 0.5]], "relaxed_in": "r²SCAN", "starting_structure": "a guess, made by putting other elements into a structure that a learned potential had relaxed, and scaling its cell"}, "values": {"plasma_frequency_eV": 3.31, "rms_fermi_velocity_1e5_m_per_s": 2.81, "resistivity_times_mean_free_path_1e-16_ohm_m2": 14.6, "lowest_plasma_frequency_eV": 3.28, "highest_plasma_frequency_eV": 3.34, "resistivity_times_mean_free_path_along_best_axis_1e-16_ohm_m2": 14.1, "resistivity_times_mean_free_path_along_worst_axis_1e-16_ohm_m2": 15.3}, "ground_state": {"method": "r²SCAN", "program": "dft", "energy_above_hull_meV_per_atom": 66, "magnetic_order": "none"}, "notes_on_the_results": {"notes": ["The plasma frequency is 3.34 eV along c, 3.31 along a and 3.28 along b, with a root mean square of 3.31. On their own k-mesh, these sums have 0.99 states per eV and atom at the Fermi level.", "The resistivity times λ is 14.1 × 10⁻¹⁶ Ω m² along a, 14.3 along b and 15.3 along c, with a harmonic mean of 14.6."]}, "run_times": {"this_property": ["r²SCAN single point with band energies, 7 runs (16 atoms, 144 k-points): from 13 s (bands at 50 k-points) to 64 s (bands at 320 k-points) on 16 vCPUs, summing to 4.8 min.", "BoltzTraP2, band interpolation and Boltzmann transport, 4 runs (16 atoms): from 2 s (15 bands, 50 irreducible k-points) to 7 s (16 bands, 855 irreducible k-points) on 4 vCPUs (AMD EPYC), summing to 15 s.", "Together these used 78 vCPU-minutes."]}}